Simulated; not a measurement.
{"formula": "Cs2AcF6", "space_group": "P-62m", "property": "relaxed structure and formation energy", "method": {"name": "r²SCAN", "program": "dft", "known_error": "On oxides and halides in our tests, it missed measured formation enthalpies by 0.07 eV per atom and volumes by 1% on average."}, "notes": ["A learned potential took the relaxation's first steps, and DFT finished it. No distortion of lower symmetry was looked for, except any that an order of spins or orbitals brings, so the crystal may be unstable against one.", "The values with spin–orbit coupling rest on a further run, with no atom moved and the spins started along c. All the others leave it out.", "The hull is built from a list of measured and predicted phases of these elements, in the same method. Most of those were relaxed by a learned potential and then loosely by DFT, which in a few left the potential's cell as it was.", "The states at the Fermi level are averaged over about 0.1 eV.", "A label such as F1 counts that element's sites, in the structure's order.", "The formation energy is relative to bcc Cs, fcc Ac and F₂ molecules.", "Our list of phases has no other structure of this formula, so none was compared.", "Actinium has no stable isotope, so this crystal is radioactive.", "r²SCAN can give a metal moments that are too large, or that the real one lacks, and can choose the wrong order."], "caution": "Some of these results are doubtful; see the notes after them.", "values": {"formation_energy_eV_per_atom": -3.295, "energy_above_hull_meV_per_atom": 71, "cohesive_energy_eV_per_atom": 4.42, "band_gap_eV": 0.0, "states_at_fermi_level_per_eV_per_atom": 1.2, "unenhanced_sommerfeld_coefficient_mJ_per_K2_per_mol_of_atoms": 2.84, "density_g_per_cm3": 5.39, "volume_Å3_per_atom": 20.79, "magnetic_order": "ferromagnetic", "kind_of_order_is_decided_in_this_method": false, "net_moment_μB_per_formula_unit": 1.0, "formation_energy_with_spin_orbit_eV_per_atom": -3.298, "band_gap_with_spin_orbit_eV": 0.0, "states_at_fermi_level_with_spin_orbit_per_eV_per_atom": 0.92, "dimensions_of_bonding": 3, "is_polar": false, "nearest_neighbours_Å": {"Ac–F": 2.51, "Cs–F": 2.95}, "neighbours": {"Cs": "9 F (3 at 2.95 and 6 at 3.14 Å)", "Ac": "9 F (3 at 2.51 and 6 at 2.57 Å)", "F1": "2 Ac at 2.57 Å (102° apart) and 2 Cs at 2.95 Å", "F2": "1 Ac at 2.51 Å and 4 Cs at 3.14 Å"}, "lowest_mixture_of_other_formulas": [{"formula": "CsAcF4", "space_group": "Pnma", "share_of_atoms": 0.667, "formation_energy_eV_per_atom": -4.025, "structure_is_by_analogy": true}, {"formula": "CsF2", "space_group": "I4/mmm", "share_of_atoms": 0.333, "formation_energy_eV_per_atom": -2.049, "structure_is_from": "Alexandria"}], "energy_above_that_mixture_meV_per_atom": 71}, "structure": {"cell": {"a": 7.339, "c": 4.012}, "sites": [["Cs", "2c", "1/3", "2/3", 0], ["Ac", "1b", 0, 0, 0.5], ["F", "3f", 0.2196, 0, 0], ["F", "3g", 0.6578, 0, 0.5]], "relaxed_in": "r²SCAN", "before_relaxation": {"source": "a guess, made by putting other elements into another crystal's structure, and relaxing or resizing it with learned potentials", "space_group": "P-62m", "cell": {"a": 7.285, "c": 4.003}, "sites": [["Cs", "2c", "1/3", "2/3", 0], ["Ac", "1b", 0, 0, 0.5], ["F", "3f", 0.215, 0, 0], ["F", "3g", 0.6675, 0, 0.5]]}}, "notes_on_the_results": {"notes": ["Through its 9 F, Ac shares faces with 2 Ac. That count leaves out Cs.", "The relaxed crystal is itself among the listed phases, one built by analogy with a form of Cs₂PrF₆.", "The magnetic order is undecided, since the lowest states are too close to rank with confidence.", "The crystal's carriers and moments are those of holes in its anions' p bands. A functional without exact exchange spreads such holes too far, and so can a hybrid on the same symmetric structure. A real crystal would probably trap them, on single anions or in bonds between two, and not be a magnetic metal.", "Spin–orbit coupling's change in the states at the Fermi level is so large that it may come from a sharp peak in the density of states, and is then unreliable."]}, "run_times": {"relaxation_and_ground_state": ["The learned potential PET-MAD, first guess at the structure, which DFT may not use (9 atoms): 16 s on 4 vCPUs (AMD EPYC).", "r²SCAN single point, 9 runs: from 8 s (9 atoms, 200 k-points, light settings) to 2.8 min (9 atoms, 588 k-points, spin-polarised) on 4 vCPUs, summing to 8.1 min.", "r²SCAN single point, 7 runs (spin-polarised): from 20 s (18 atoms, 144 k-points, light settings) to 2.0 min (18 atoms, 288 k-points) on 16 vCPUs, summing to 7.7 min.", "r²SCAN relaxation, 4 runs (spin-polarised): from 93 s (9 atoms, 225 k-points, 6 steps) to 14 min (36 atoms, 75 k-points, 7 steps) on 16 vCPUs (Intel Xeon), summing to 26 min.", "r²SCAN relaxation (36 atoms, 75 k-points, spin-polarised, 7 steps): 24 min on 32 vCPUs (Intel Xeon).", "r²SCAN relaxation, with its SCF unconverged (36 atoms, 75 k-points, spin-polarised): 7.8 min on 16 vCPUs (Intel Xeon).", "r²SCAN single point with band energies, 2 runs (9 atoms, 576 k-points, spin-polarised): 32 s (bands at 120 k-points) and 43 s (bands at 18 k-points) on 16 vCPUs.", "r²SCAN single point with density of states (9 atoms, 112 k-points, 896-point k-mesh for the density of states, spin-polarised): 14 s on 16 vCPUs (AMD EPYC).", "r²SCAN+SOC single point with density of states (9 atoms, 112 k-points, 896-point k-mesh for the density of states): 87 s on 16 vCPUs (Intel Xeon).", "Together these used 25 vCPU-hours."]}}